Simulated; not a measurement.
{"formula": "La2CoAl8", "space_group": "P4/mmm", "property": "Bader charges", "method": {"name": "r²SCAN, with Bader's analysis of the density", "program": "our DFT code", "known_error": "In our tests on over 100 crystals, our DFT code's and VASP's mean charges of an element differed by 0.01 e in the median, and by about 0.3 e at most, in perchlorates, where our DFT code's match a calculation with all the electrons."}, "notes": ["Sites are numbered by element in the order of the structure's list, and are given only where an element's atoms differ by 0.05 e or more.", "A Bader charge is not an oxidation state: in a salt it's usually smaller, and in an alloy it also counts how the atoms share the space.", "Our own script averages the atoms' charges, and gives any maximum of the density on a bond between two like atoms of a non-metal or metalloid to those atoms.", "Electrons between the atoms, as in an electride, count as an atom's unless the density has a maximum there.", "The remaining notes are on the crystal's structure and ground state.", "r²SCAN puts the magnetic metals Cr, Fe and Co too low in energy beside many of their compounds, so one that has been made can seem unstable, most of all where that element is among its competing phases."], "structure": {"cell": {"a": 4.33, "c": 11.539}, "sites": [["La", "2g", 0, 0, 0.3035], ["Co", "1a", 0, 0, 0], ["Al", "2e", 0, 0.5, 0.5], ["Al", "2h", 0.5, 0.5, 0.2997], ["Al", "4i", 0, 0.5, 0.1108]], "relaxed_in": "r²SCAN", "starting_structure": "a guess, made by putting other elements into a structure that a learned potential had relaxed, and scaling its cell"}, "values": {"mean_charges_e": {"La": 0.9, "Co": -3.14, "Al": 0.17}, "charges_of_unlike_sites_e": {"Al1": -0.29, "Al2": -0.37, "Al3": 0.66}, "mean_basin_volumes_Å3": {"La": 21.8, "Co": 28.2, "Al": 18.1}}, "ground_state": {"method": "r²SCAN", "program": "our DFT code", "energy_above_hull_meV_per_atom": 150, "magnetic_order": "none"}, "run_times": {"this_property": ["Our DFT code, r²SCAN single point with Bader charges (11 atoms, 384 k-points): 30 s on 4 vCPUs (AMD EPYC)."]}}